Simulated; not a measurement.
{"formula": "BaSm2FeS5", "space_group": "I4/mcm", "property": "electric field gradients and quadrupole couplings", "method": {"name": "r²SCAN", "program": "our DFT code", "known_error": "In our tests on 74 crystals, none a known magnet or with a U, 83 quadrupole couplings lay typically 10% from the measured ones, but small ones can be far off, and in four salts with nearly degenerate d orbitals Fe's Mössbauer splittings were mostly 1.6 to 3 times too large."}, "notes": ["The gradients are for atoms at rest. Vzz is the tensor's principal value of largest size. A coupling is the size of eQVzz/h, for the isotope's tabulated quadrupole moment Q (Stone, IAEA, INDC(NDS)-0833, 2021). A site's number counts its element's sites in the structure's order.", "The gradients are those of the magnetic state, whose order, uneven filling of the orbitals or slight distortion can give a site a gradient or an asymmetry that the structure's symmetry forbids. Where it makes a site's atoms differ, the largest is given. An NQR line leaves out the hyperfine field of that order, which would split it.", "Any hyperfine field from the 4f moments of Sm is left out.", "The remaining notes are on the crystal's structure and ground state.", "Sm is calculated as trivalent, with its 4f electrons held in the core, so their moment and levels are left out. Its PAW file is pslibrary's, regenerated with an added f projector that was set by agreement with VASP.", "Sm's empty 4f level may really lie below the conduction band, and narrow the gap.", "r²SCAN can choose the wrong magnetic order, or give one to a crystal that really has none."], "caution": "The crystal's structure or ground state is in some doubt; see the notes after the results.", "values": {"sites": {"Ba": {"Vzz_1e21_V_per_m2": -4.02, "asymmetry": 0.0, "isotope": "137Ba", "quadrupole_coupling_size_MHz": 22.9, "highest_NQR_line_MHz": 11.5}, "Sm": {"Vzz_1e21_V_per_m2": null}, "Fe": {"Vzz_1e21_V_per_m2": -5.03, "asymmetry": 0.01}, "S1": {"Vzz_1e21_V_per_m2": -3.38, "asymmetry": 0.02, "Vzz_axis": "along c", "isotope": "33S", "quadrupole_coupling_size_MHz": 5.67, "highest_NQR_line_MHz": 2.83}, "S2": {"Vzz_1e21_V_per_m2": 1.91, "asymmetry": 0.2, "Vzz_axis": "along c", "isotope": "33S", "quadrupole_coupling_size_MHz": 3.21, "highest_NQR_line_MHz": 1.62}}}, "structure": {"cell": {"a": 7.803, "c": 13.462}, "sites": [["Ba", "4a", 0, 0, 0.25], ["Sm", "8h", 0.1619, 0.6619, 0], ["Fe", "4b", 0, 0.5, 0.25], ["S", "4c", 0, 0, 0], ["S", "16l", 0.1484, 0.6484, 0.3659]], "relaxed_in": "r²SCAN", "starting_structure": "a calculated one from the Materials Project"}, "ground_state": {"method": "r²SCAN", "program": "our DFT code", "energy_above_hull_meV_per_atom": 30, "magnetic_order_without_4f_moments": "antiferromagnetic"}, "notes_on_the_results": {"notes": ["In 10²¹ V/m², Vzz comes out as +3.21 (asymmetry 0.45) at Sm. That isn't given as a value, since the 4f electrons are frozen as a round shell, which leaves out their own gradient.", "By Löwdin's projections, S1's p orbital along the axis of Vzz holds 1.66 electrons, and the two across it 1.57 each on average; S2's p orbital along the axis of Vzz holds 1.58 electrons, and the two across it 1.62 each on average. These counts move charge from anions to cations, so they compare only between sites with like neighbours, and to about 0.03 electron. In our tests an imbalance of under 0.2 electron followed the gradient poorly.", "The remaining notes are on the crystal's structure and ground state.", "Calculated moments can open a gap as narrow as this crystal's in one that is really a metal, as r²SCAN's do in TaSe₂, though a real gap may also be wider."]}, "run_times": {"this_property": ["Our DFT code, r²SCAN single point with electric field gradients (36 atoms, 128 k-points, spin-polarised): 1.7 min on 16 vCPUs (AMD EPYC).", "Our DFT code, r²SCAN single point (36 atoms, 128 k-points, spin-polarised): 3.1 min on 16 vCPUs (AMD EPYC).", "Together these used 78 vCPU-minutes."]}}